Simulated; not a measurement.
{"formula": "Ti7SiN8", "space_group": "Fm-3m", "property": "vacancy", "of": {"defect": "Ti vacancy", "site": ["Ti", "4a", 0, 0, 0], "charge": 0}, "method": {"name": "r²SCAN supercell, relaxed in a fixed cell", "program": "dft", "known_error": "In 25 pure metals the vacancy's energy was 0.3 eV from the measured one on average and up to 1.1 eV off; no alloy or metallic compound was checked, and of magnetic compounds only two oxides, whose O vacancies were 0.3 and 0.9 eV too high."}, "notes": ["It is in a supercell of 96 atoms that repeats every 10.3 Å.", "In the compound the chemical potential of Ti is at most its element's, and wherever it is lower, the vacancy costs less by as much.", "An element's sites are numbered in the order in which the structure lists them."], "structure": {"cell": {"a": 8.403}, "sites": [["Ti", "4a", 0, 0, 0], ["Ti", "24d", 0, 0.25, 0.25], ["Si", "4b", 0.5, 0.5, 0.5], ["N", "8c", 0.25, 0.25, 0.25], ["N", "24e", 0.2688, 0, 0]], "relaxed_in": "r²SCAN", "starting_structure": "an ordered model of a disordered alloy, made by putting other elements into a structure from the Materials Project or the Crystallography Open Database and relaxing it with the learned potential PET-OMat"}, "values": {"formation_energy_with_its_atom_put_in_its_element_eV": 1.06, "the_same_with_no_atom_moved_eV": 1.49, "element_as": "ω-Ti (space group P6/mmm, lower in r²SCAN than its usual form)", "change_of_net_moment_muB": 0.0}, "ground_state": {"method": "r²SCAN", "program": "dft", "energy_above_hull_meV_per_atom": 175, "magnetic_order": "none"}, "notes_on_the_results": {"notes": ["Of the sites that DFT relaxed, the cheapest is Ti1.", "Relaxing moves the nearest atoms: 6 N by 0.08 Å outwards on average.", "A learned potential (PET-OMat) gave DFT its first guess, and found no other low minimum by pushing the atoms around this vacancy. A further site was relaxed only with that potential, which puts Ti2 higher, though it can misrank them."]}, "run_times": {"this_property": ["The learned potential PET-OMat, relaxations of a supercell with a vacancy (95 atoms, 2 defect positions): 26 s on 16 vCPUs (AMD EPYC).", "r²SCAN relaxation in a fixed cell, 2 runs (3×3×3 k-mesh): 48 s (96 atoms, 4 steps) and 51 s (95 atoms, 5 steps) on 16 vCPUs (AMD EPYC).", "r²SCAN single point, 4 runs (95 atoms): from 32 s (3×3×3 k-mesh) to 2.2 min (192 k-points) on 16 vCPUs (AMD EPYC), summing to 4.7 min.", "r²SCAN single point, 2 runs (16 atoms): 19 s (162 k-points) and 81 s (1,152 k-points) on 4 vCPUs (AMD EPYC).", "Together these used 1.9 vCPU-hours.", "Its runs, timed or not, include those on the perfect crystal, but not any shared ones behind its element's energy."]}}